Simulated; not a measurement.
{"formula": "ZnInF5", "space_group": "C2/c", "property": "lattice thermal conductivity", "of": {"temperature_K": 300}, "method": {"name": "the phonons' Boltzmann equation with three-phonon, four-phonon and isotope scattering, and wave-like tunnelling between branches, on forces from r²SCAN", "program": "The DFT code, phono3py 4.13 and FourPhonon 1.3, with our own scripts for the force constants", "known_error": "In our tests near 300 K, some in PBEsol, crystals that were too anharmonic for this method or had imaginary modes came out at 0.3 to 4 times the measured value."}, "notes": ["The crystal is taken as perfectly ordered, and any mixing of its elements on one kind of site, as in a solid solution, would usually lower the conductivity, and greatly if their masses differ widely.", "An element's sites are numbered in the order in which the structure lists them.", "Wavevectors q are in the reciprocal axes of the conventional cell.", "The remaining notes are on the crystal's structure and ground state.", "The gap of a halide in r²SCAN is typically 25 to 35% too narrow, by our tests."], "caution": "Some of these results are doubtful; see the notes after them.", "values": {"conductivity_W_per_m_K": null}, "structure": {"cell": {"a": 8.703, "b": 6.498, "c": 7.307, "beta": 114.04}, "sites": [["Zn", "4a", 0, 0, 0], ["In", "4e", 0, 0.4495, 0.25], ["F", "4e", 0, 0.1174, 0.25], ["F", "8f", 0.0166, 0.3145, 0.9617], ["F", "8f", 0.2463, 0.043, 0.6337]], "relaxed_in": "r²SCAN", "starting_structure": "a calculated one from the Alexandria database"}, "ground_state": {"method": "r²SCAN", "program": "dft", "energy_above_hull_meV_per_atom": 33, "magnetic_order": "none"}, "notes_on_the_results": {"notes": ["The conductivity isn't settled, since at 300 K the calculated widths of its phonons are on average 9.4% of their frequencies, and we trust this perturbation theory only up to 8%. The fitted force constants give no imaginary phonon.", "The solution itself came to 1.86 W/(m K), as a mean over directions. That and the figures below may be far off, and count as no values. In our tests, crystals that were too anharmonic mostly came out at 0.4 to 0.9 times their measured conductivities, but CuI at 4 times. The force constants were fitted to the forces in 100 randomly displaced supercells, with Born charges found by perturbation theory with r²SCAN.", "By direction, the solution came to 2.39 W/(m K) along a, 1.50 along b and 1.48 along c, and its principal values are 1.48, 1.50 and 2.59. The lowest lies 1° from c.", "The heat capacity is 2.65 MJ/(m³ K). In displacements as large as classical thermal motion's, the cubic forces are 20% of the harmonic ones. The strongest bonds set that figure, which says little of a loosely held atom. Over all the modes, most of which carry little heat, the phonons' widths are on average 9.4% of their frequencies. Four-phonon collisions make 26% of the scattering of those that carry the heat.", "Half of the heat is carried by phonons below 64 cm⁻¹, and nine tenths below 239, in a spectrum that reaches 639 and whose widest gap runs from 517 to 550. Half is carried by free paths of over 2.8 nm, in modes that hold 2.2% of the heat capacity. Half is carried by phonons that are faster than 2.3 km/s, and half by those that live longer than 1.0 ps. These medians follow whichever modes still carry the heat, so more scattering can raise them.", "By frequency, in steps of 50 cm⁻¹ from zero, the shares of the heat are 37, 32, 11, 5, 5, 3, 0 and 2%, with 4% above 400. By branch, counted from the lowest at each wavevector, the first 6 carry 23, 21, 12, 6, 4 and 2%, and the other 36 together 31%.", "These are the 8 modes with the largest shares of the heat on this mesh of 630 wavevectors, each with its number of equivalent wavevectors, its frequency, speed and lifetime, and their joint share: branch 2 at q = (0, 0, 1/7), ×2, 25 cm⁻¹, 5.6 km/s, 8.2 ps, 3.0%; branch 2 at q = (0, 1/9, 1/7), ×4, 27 cm⁻¹, 5.3 km/s, 4.5 ps, 2.4%; branch 1 at q = (0, 1/9, 0), ×2, 11 cm⁻¹, 2.0 km/s, 41 ps, 1.4%; branch 3 at q = (0, 1/9, 0), ×2, 33 cm⁻¹, 5.6 km/s, 4.8 ps, 1.3%; branch 1 at q = (0, 1/9, 1/7), ×4, 23 cm⁻¹, 2.5 km/s, 11 ps, 1.3%; branch 1 at q = (1/5, 0, 0), ×2, 15 cm⁻¹, 1.8 km/s, 31 ps, 1.3%; branch 2 at q = (1/5, 1/9, −1/7), ×4, 39 cm⁻¹, 4.9 km/s, 2.6 ps, 1.3%; branch 1 at q = (1/5, 1/9, −2/7), ×4, 31 cm⁻¹, 3.4 km/s, 6.6 ps, 1.2%. The modes nearest Γ also stand for the longer waves that the mesh misses, so their shares, and those of the lowest frequencies, depend on the mesh. The four-phonon rates are sampled at random, so the lifetime and share of a mode that is scattered mostly that way can be far off.", "It would be 31% higher without four-phonon scattering, the same with one isotope of each element, and 1% lower by relaxation times, which treat every collision as resisting the flow. Tunnelling between modes gives 40% of it, or 0.74 W/(m K), which is left out of the shares of the heat above. Our own correction for the longest sound waves, which phono3py's mesh samples poorly, gives 6% of the conductivity. In grains of 100 nm, whose walls scatter every phonon, it is 1.75 W/(m K), or 94% as much. That includes 0.74 W/(m K) of tunnelling, which was calculated again with the walls' scattering added to the modes' widths. Of the heat in those grains, tunnelling aside, half is carried below 70 cm⁻¹ and nine tenths below 250, and the lowest three branches carry 53%. With tunnelling, the conductivity within such a grain is 2.25 W/(m K) along a, 1.41 along b and 1.42 along c. Tunnelling isn't calculated again for the mean values without four-phonon scattering and with one isotope of each element, but is held at 0.74 W/(m K).", "By the fitted force constants, the lowest optical mode at Γ is 40 cm⁻¹, with 99% of its kinetic energy on F (56% on F3 and 38% on F2); and the lowest mode of the waves that double the cell, at q = (1/2, 1/2, 0), is 22 cm⁻¹, with 99% of its kinetic energy on F (56% on F3 and 24% on F1). Under 40 cm⁻¹ the fit can be off by tens of cm⁻¹, and can hide a weak instability. A mode can be low because its atoms are heavy, so these shares needn't show which atom is held most loosely.", "At 300 K its phonons are strongly damped. Heat then also shifts their frequencies, which is left out, and can change the value by a third or more.", "In its harmonic spectrum, by frozen waves, a mode at Γ or on the zone's boundary is too soft, beside the calculation's noise, to be sure of its frequency or that it's real."]}, "run_times": {"this_property": ["Drawing of randomly displaced supercells: 2 s on 4 vCPUs (Intel Xeon).", "r²SCAN single point, 28 runs: from 13 s (42 atoms, 4 k-points) to 39 s (42 atoms, 9 k-points) on 4 vCPUs (Intel Xeon), summing to 12 min.", "r²SCAN single point, 76 runs: from 6 s (56 atoms, 2×2×2 k-mesh) to 39 s (70 atoms, 12 k-points) on 16 vCPUs, summing to 15 min.", "r²SCAN DFPT permittivity and Born charges with their ground state (14 atoms, 60 k-points, further k-points of its own for the field's response): 17 s on 16 vCPUs (Intel Xeon).", "phono3py and FourPhonon, phonon Boltzmann transport with three-phonon scattering and randomly sampled four-phonon processes, after a fit of force constants to given forces (14 atoms, 630 three-phonon q-points): 7.8 min on 16 vCPUs (AMD EPYC).", "Together these used 7.0 vCPU-hours."]}}